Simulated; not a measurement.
{"formula": "CaRh2GeSi", "space_group": "I4mm", "property": "plasma frequency and Fermi velocity", "method": {"name": "r²SCAN", "program": "The DFT code and BoltzTraP2 26.3.1", "known_error": "In our tests on 28 metals, its plasma frequencies missed the measured ones by 13% in the median and were mostly too high, most of all in the magnets Fe and FeSn, at 1.7 and 2.6 times the measured."}, "notes": ["BoltzTraP2 interpolated the bands from 210 irreducible k-points. The sums over the Fermi surface are at 300 K, without spin–orbit coupling. The plasma frequency is Drude's, unscreened. All electrons are taken to have one mean free path λ, which isn't calculated. Correlations that make electrons heavier are left out."], "structure": {"cell": {"a": 4.105, "c": 10.217}, "sites": [["Ca", "2a", 0, 0, 0], ["Rh", "4b", 0, 0.5, 0.2448], ["Ge", "2a", 0, 0, 0.3772], ["Si", "2a", 0, 0, 0.6312]], "relaxed_in": "r²SCAN", "starting_structure": "a calculated one from the Open Quantum Materials Database"}, "values": {"plasma_frequency_eV": 4.52, "rms_fermi_velocity_1e5_m_per_s": 7.03, "resistivity_times_mean_free_path_1e-16_ohm_m2": 17.5, "lowest_plasma_frequency_eV": 4.02, "highest_plasma_frequency_eV": 5.37, "resistivity_times_mean_free_path_along_best_axis_1e-16_ohm_m2": 13.9, "resistivity_times_mean_free_path_along_worst_axis_1e-16_ohm_m2": 20.0}, "ground_state": {"method": "r²SCAN", "program": "dft", "energy_above_hull_meV_per_atom": 0, "magnetic_order": "none"}, "notes_on_the_results": {"notes": ["The plasma frequency is 4.02 eV in the ab plane and 5.37 along c, with a root mean square of 4.52. On their own k-mesh, these sums have 0.27 states per eV and atom at the Fermi level.", "The resistivity times λ is 20.0 × 10⁻¹⁶ Ω m² in the ab plane and 13.9 along c, with a harmonic mean of 17.5."]}, "run_times": {"this_property": ["r²SCAN single point with band energies, 3 runs (5 atoms, 512 k-points): from 13 s (bands at 89 k-points) to 35 s (bands at 320 k-points) on 4 vCPUs (AMD EPYC), summing to 71 s.", "BoltzTraP2, band interpolation and Boltzmann transport, 2 runs (5 atoms, 4 bands): 5 s (210 irreducible k-points) and 6 s (89 irreducible k-points) on 4 vCPUs (AMD EPYC).", "Together these used 5.5 vCPU-minutes."]}}